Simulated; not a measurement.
{"formula": "La3BiTe3", "space_group": "R-3", "property": "Seebeck coefficient against doping and temperature", "of": {"carriers": "electrons"}, "method": {"name": "Boltzmann equation at a constant relaxation time, on r²SCAN's bands with spin–orbit coupling and without rVV10", "program": "The DFT code and BoltzTraP2 26.3.1", "known_error": "In our tests on 18 doped crystals with gaps under 1 eV in r²SCAN, it missed 76 measured coefficients by 24 μV/K in the median, and nine in ten by under 100."}, "notes": ["BoltzTraP2 interpolated the bands from 155 k-points that symmetry leaves distinct, and misses further points near the edges by about 3 meV.", "The undoped values hang on the gap, and the coefficient above all on the assumption that electrons and holes have the same relaxation time. At 300 K they hold only for a perfect crystal, since a real one's defects can outnumber so few carriers.", "Each mass is that of one parabolic band with as many electrons and the same conductivity or Seebeck coefficient. Those are of the electrons alone, and count the undoped crystal's own among them.", "The values without an axis are for grains of all orientations side by side.", "While one sign of carrier conducts, the coefficient depends on how the relaxation time changes with energy, and not on its length. The second set of values has scattering in proportion to the density of states, which in doped crystals missed measurements by more, nearly always falling short, and sometimes had the wrong sign.", "The highest power factor is sought among the dopings of 10¹⁷ to 10²¹ per cm³ that give the coefficient the carriers' own sign, and leave the Fermi level within 0.5 eV of the gap.", "Doping only moves the Fermi level in the static crystal's bands, which is crude at 10²¹ per cm³. Phonon drag and polarons are left out, and whether the crystal can be so doped or so heated isn't calculated.", "The remaining notes are on the crystal's structure and ground state.", "The ground state's two gaps alone don't show whether spin–orbit coupling has inverted the bands.", "Without spin–orbit coupling, the gap in r²SCAN+rVV10 of a compound of Pb, Bi or Po can be far wider than the real one, as it is in PbTe and Bi₂Te₃.", "With spin–orbit coupling a gap in r²SCAN+rVV10 is usually too narrow, unless the bands are inverted, so it needn't be nearer the real one than the gap without."], "caution": "Some of these results are doubtful; see the notes after them.", "structure": {"cell": {"a": 9.545, "c": 19.482}, "sites": [["La", "18f", 0.0128, 0.3855, 0.4215], ["Bi", "6c", 0, 0, 0.1613], ["Te", "18f", 0.0094, 0.2748, 0.5916]], "relaxed_in": "r²SCAN+rVV10", "starting_structure": "a calculated one from the Alexandria database"}, "values": {"net_doping_per_cm3": [1e+18, 1e+19, 1e+20, 1e+21], "seebeck_coefficient_microvolt_per_K": {"300 K": [-456, -264, -106, -35], "600 K": [-164, -336, -188, -64], "900 K": [-91, -158, -231, -92]}, "seebeck_coefficient_with_scattering_by_density_of_states_microvolt_per_K": {"300 K": [-388, -198, -49, 13], "600 K": [-215, -270, -109, 8], "900 K": [-122, -159, -152, -15]}, "seebeck_coefficient_by_axis_microvolt_per_K": {"a": {"300 K": [-452, -260, -102, -40], "600 K": [-43, -314, -184, -67], "900 K": [9, -70, -220, -91]}, "c": {"300 K": [-462, -270, -110, -28], "600 K": [-437, -368, -193, -60], "900 K": [-331, -333, -246, -93]}}, "conductivity_over_relaxation_time_1e18_per_ohm_m_s": {"300 K": [0.052, 0.51, 4.3, 24], "600 K": [0.16, 0.43, 3.6, 21], "900 K": [0.82, 0.9, 2.9, 18]}, "conductivity_over_relaxation_time_by_axis_1e18_per_ohm_m_s": {"a": {"300 K": [0.047, 0.46, 3.8, 19], "600 K": [0.16, 0.38, 3.0, 17], "900 K": [0.87, 0.9, 2.5, 15]}, "c": {"300 K": [0.063, 0.62, 5.5, 32], "600 K": [0.14, 0.53, 4.6, 27], "900 K": [0.72, 0.9, 3.7, 24]}}, "undoped_seebeck_coefficient_microvolt_per_K": {"300 K": -98, "600 K": -75, "900 K": -82}, "undoped_seebeck_coefficient_with_scattering_by_density_of_states_microvolt_per_K": {"300 K": -270, "600 K": -159, "900 K": -116}, "undoped_seebeck_coefficient_by_axis_microvolt_per_K": {"a": {"300 K": 100, "600 K": 54, "900 K": 18}, "c": {"300 K": -713, "600 K": -430, "900 K": -330}}, "undoped_conductivity_over_relaxation_time_1e18_per_ohm_m_s": {"300 K": 0.0015, "600 K": 0.15, "900 K": 0.81}, "undoped_conductivity_over_relaxation_time_by_axis_1e18_per_ohm_m_s": {"a": {"300 K": 0.0017, "600 K": 0.16, "900 K": 0.87}, "c": {"300 K": 0.0011, "600 K": 0.12, "900 K": 0.7}}, "undoped_carriers_of_each_sign_per_cm3": {"300 K": 1.6e+16, "600 K": 2.1e+18, "900 K": 1.7e+19}, "fermi_level_above_the_conduction_band_bottom_eV": {"300 K": [-0.07, -0.01, 0.09, 0.28], "600 K": [-0.16, -0.09, 0.05, 0.26], "900 K": [-0.16, -0.14, -0.01, 0.23]}, "conductivity_mass_in_electron_masses": {"300 K": [0.54, 0.55, 0.65, 1.2], "600 K": [0.7, 0.71, 0.79, 1.4], "900 K": [0.94, 0.95, 1.0, 1.6]}, "seebeck_mass_in_electron_masses": {"300 K": [0.75, 0.76, 0.83, 1.2], "600 K": [0.87, 0.88, 0.94, 1.1], "900 K": [0.99, 0.99, 1.0, 1.1]}, "highest_power_factor_over_relaxation_time_1e10_W_per_m_K2_s": {"300 K": 5.0, "600 K": 14, "900 K": 20}, "doping_at_that_power_factor_per_cm3": {"300 K": 6e+19, "600 K": 2e+20, "900 K": 3e+20}, "seebeck_coefficient_at_that_power_factor_microvolt_per_K": {"300 K": -138, "600 K": -140, "900 K": -157}, "gap_of_these_bands_eV": 0.37}, "ground_state": {"method": "r²SCAN+rVV10", "program": "dft", "energy_above_hull_meV_per_atom": 106, "magnetic_order": "none"}, "notes_on_the_results": {"notes": ["The undoped crystal's own electrons and holes change the coefficient by 10 μV/K or more up to 10¹⁹ per cm³ at 600 K and up to 10²⁰ at 900 K, and the second set's often at heavier doping and lower temperature too. Those values hang on the gap, and on giving electrons and holes the same relaxation time. r²SCAN usually makes a gap too narrow. HSE06 gives these bands a gap of 0.49 eV.", "The bands have a gap of 0.37 eV, against a gap of 0.69 eV without spin–orbit coupling. r²SCAN puts empty f bands too low and filled ones too high, so these results would be unreliable if the narrow f bands of La lay near a band edge, which this calculation doesn't tell.", "Within 0.3 eV of their bottom, the conduction bands have minima at a point near k = (0, 0, 1.12) (2 valleys). Here k is in the reciprocal axes of the conventional cell. Valleys with a barrier of under 15 meV between them count as one."]}, "run_times": {"this_property": ["r²SCAN single point, 2 runs (14 atoms): 21 s (3×3×3 k-mesh) and 50 s (80 k-points) on 4 vCPUs (AMD EPYC).", "r²SCAN single point with band energies, 3 runs (14 atoms, 50 k-points): from 12 s to 30 s (both of those: bands at 45 k-points) on 16 vCPUs (AMD EPYC), summing to 58 s.", "r²SCAN+SOC single point with band energies, 4 runs (14 atoms, 50 k-points): from 5.0 min (bands at 16 k-points) to 6.9 min (bands at 89 k-points) on 16 vCPUs (AMD EPYC), summing to 23 min.", "BoltzTraP2, band interpolation and Boltzmann transport (14 atoms, 9 bands, 155 irreducible k-points): 5 s on 4 vCPUs (AMD EPYC).", "BoltzTraP2, band interpolation and search for valleys (14 atoms, 9 bands, 155 irreducible k-points): 4 s on 4 vCPUs (AMD EPYC).", "Together these used 6.4 vCPU-hours."]}}